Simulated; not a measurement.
{"formula": "Ti3RhSi3", "space_group": "Cmcm", "property": "plasma frequency and Fermi velocity", "method": {"name": "r²SCAN", "program": "The DFT code and BoltzTraP2 26.3.1", "known_error": "In our tests on 28 metals, its plasma frequencies missed the measured ones by 13% in the median and were mostly too high, most of all in the magnets Fe and FeSn, at 1.7 and 2.6 times the measured."}, "notes": ["BoltzTraP2 interpolated the bands from 1215 irreducible k-points. The sums over the Fermi surface are at 300 K, without spin–orbit coupling. The plasma frequency is Drude's, unscreened. All electrons are taken to have one mean free path λ, which isn't calculated. Correlations that make electrons heavier are left out."], "structure": {"cell": {"a": 3.674, "b": 9.287, "c": 12.094}, "sites": [["Ti", "4c", 0, 0.0153, 0.25], ["Ti", "8f", 0, 0.2933, 0.1015], ["Rh", "4a", 0, 0, 0], ["Si", "4c", 0, 0.7413, 0.25], ["Si", "8f", 0, 0.4154, 0.5994]], "relaxed_in": "r²SCAN", "starting_structure": "a calculated one from the Alexandria database"}, "values": {"plasma_frequency_eV": 2.46, "rms_fermi_velocity_1e5_m_per_s": 2.75, "resistivity_times_mean_free_path_1e-16_ohm_m2": 23.8, "lowest_plasma_frequency_eV": 2.02, "highest_plasma_frequency_eV": 3.11, "resistivity_times_mean_free_path_along_best_axis_1e-16_ohm_m2": 15.5, "resistivity_times_mean_free_path_along_worst_axis_1e-16_ohm_m2": 33.1}, "ground_state": {"method": "r²SCAN", "program": "dft", "energy_above_hull_meV_per_atom": 51, "magnetic_order": "none"}, "notes_on_the_results": {"notes": ["The plasma frequency is 3.11 eV along a, 2.09 along b and 2.02 along c, with a root mean square of 2.46. On their own k-mesh, these sums have 0.45 states per eV and atom at the Fermi level.", "The resistivity times λ is 15.5 × 10⁻¹⁶ Ω m² along a, 32.2 along b and 33.1 along c, with a harmonic mean of 23.8."]}, "run_times": {"this_property": ["r²SCAN single point with band energies, 7 runs (14 atoms, 288 k-points): from 10 s (bands at 96 k-points) to 35 s (bands at 1,215 k-points) on 16 vCPUs (AMD EPYC), summing to 2.6 min.", "BoltzTraP2, band interpolation and Boltzmann transport, 4 runs (14 atoms, 7 bands): from 3 s (96 irreducible k-points) to 7 s (1,215 irreducible k-points) on 4 vCPUs (Intel Xeon), summing to 18 s.", "Together these used 43 vCPU-minutes."]}}